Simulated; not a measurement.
{"material": "amorphous SiO₂/largely crystalline HfO₂ with an oxide layer of 75% Sn and 25% Al", "family": "dipole layers between amorphous silica and largely crystalline hafnia", "design": {"dopant": "Sn", "codopant": "Al", "share": 25}, "added_cations_1e14_per_cm2": {"Al": 1.81, "Sn": 5.44}, "method": "Learned potentials made this structure. NEP89 quenched the two films, and PET-MAD relaxed them, and then, with every mass set to 25 u, melted the middle of the stack at 5000 K, held it at 3200 K for 4.5 ps, cooled it to 1400 K in 9 ps and then to 100 K, and relaxed it. r²SCAN at 500 eV (PAW, Γ point, dipole correction) then relaxed it for up to 12 steps, towards 0.12 eV/Å. Atoms tagged 0 stayed where the potentials put them, and those tagged 2 moved as one body. The undoped stacks' and crystalline oxides' values were calculated beforehand in the DFT code, with the same PAW files. A threshold shift is the vacuum step of a blank, which is the same stack with a layer of HfO₂, less this stack's.", "check_against_measurements": "This method missed its check: for six elements, differences between mean shifts were 0.32 V off, where 0.25 was allowed and predicting no change gives 0.44. That supports a large change's direction, and not its size. The other quantities are unchecked. Measured with Al alone, in other stacks: +40 mV for each 10¹⁴/cm² (Suarez-Segovia et al., IEEE Electron Device Letters), and +0.12 V for 0.56 nm of its oxide (Zheng et al., IEEE Transactions on Electron Devices, 2022). No measured shift was compared for Sn.", "limits": "There is no silicon channel, gate metal or fixed charge, and the layer was put at the interface by hand. The potentials have no explicit long-range electrostatics. PET-MAD's energies favour large dipoles more than r²SCAN's do, so it probably exaggerates differences between layers. The slab's free faces can set its gap. The melt's height is fixed by an assumed volume for each oxide, which the added thickness mostly repeats.", "note": "This is one small glass. Its step scatters from glass to glass by 0.6 to 1.2 V, depending on the layer, so only the mean of many is a prediction. A state's shares are as the DFT code divides it among the atoms, and another division would give other shares.", "zero_of_the_shifts": "The blank only adds HfO₂ to HfO₂, which should shift nothing, yet its vacuum step lies 0.26 ± 0.05 V from that of the stack with no layer, for an unknown cause. So the zero of these shifts is unsure by about that much, and those from the blank were mostly more negative than the measured ones.", "threshold_shift_of_all_cells_V": {"mean": 0.015, "standard_error": 0.067, "cells": 117, "mean_from_the_stack_with_no_layer": 0.282}, "r2SCAN": {"vacuum_step_hafnia_less_silica_eV": -2.694, "slab_gap_eV": 3.12, "highest_filled_state_shares": {"O": 0.96, "Si": 0.02, "Hf": 0.0, "Sn": 0.01, "Al": 0.01}, "lowest_empty_state_shares": {"O": 0.58, "Si": 0.03, "Hf": 0.09, "Sn": 0.3, "Al": 0.01}, "threshold_shift_V": 1.718, "largest_force_left_eV_per_angstrom": 0.071, "dopants": {"Al": {"effective_coordination_number": 3.89, "oxygen_bond_angstrom": 1.788, "share_of_its_oxygens_on_Si": 0.56, "share_of_its_oxygens_on_Hf": 0.33}, "Sn": {"effective_coordination_number": 4.79, "oxygen_bond_angstrom": 2.016, "share_of_its_oxygens_on_Si": 0.4, "share_of_its_oxygens_on_Hf": 0.52}}, "Si_O_Si_bridges": 40, "oxygens_on_one_Si": 16, "O_O_bonds": 0}, "structure_from_the_learned_potentials": {"cell_angstrom": [10.5, 10.5, 29.0], "elements": "O O O O O O Si O Si Si Si O O O O O Si Si Si O O O O O O Si Si Si O O O Si O O O O Si O O O O Si O O O O Si Si O O Si Si O O Si O O O O O Si Si Si Si O O O Si O O O Si O O Hf O O Hf O Hf O O O Hf O Hf O O O O Hf O Hf Hf Hf Hf O O O O O O Hf O O O Hf O Hf O O O O Hf O O Hf Hf O O O Hf O O Hf O Hf O O O Hf Hf O O O Hf Hf O O O O Hf O O O Sn O O Sn O O O O O O O Sn Sn Al O Sn Al O Sn O O O", "tags": "10111001101101000101001001100010000101111001000010001111001111100101010121112212222122111221211121121122211112112222121221122112211122122111222111111111111111111111111", "positions_angstrom": [[7.692, 2.649, 9.68], [5.072, 6.774, 6.392], [4.364, 7.011, 9.769], [8.21, 4.306, 11.6], [9.975, 6.137, 12.118], [7.881, 7.636, 6.055], [1.552, 8.604, 6.397], [6.408, 7.52, 11.066], [3.147, 5.895, 9.572], [4.148, 9.952, 6.23], [8.29, 9.871, 11.052], [3.175, 4.745, 10.682], [2.979, 3.093, 6.299], [10.426, 8.983, 16.449], [3.766, 5.393, 8.122], [9.77, 1.144, 8.487], [4.413, 2.364, 6.531], [6.618, 8.258, 12.505], [8.202, 1.289, 8.89], [5.84, 3.361, 11.461], [1.189, 4.68, 7.881], [5.832, 3.13, 6.223], [2.791, 10.057, 12.272], [2.469, 7.542, 7.262], [9.342, 5.638, 5.334], [6.499, 3.646, 15.534], [3.534, 0.898, 11.76], [9.357, 4.074, 5.78], [6.7, 7.83, 8.246], [0.802, 9.751, 7.261], [1.547, 6.412, 9.559], [0.252, 5.694, 8.742], [4.373, 0.968, 5.682], [9.897, 6.681, 7.742], [2.63, 5.498, 5.799], [9.02, 8.422, 10.915], [3.447, 0.871, 8.684], [7.396, 1.816, 12.897], [0.746, 9.984, 9.948], [2.41, 2.086, 11.942], [0.429, 3.756, 11.558], [7.42, 2.819, 6.503], [1.883, 1.278, 8.501], [2.315, 4.143, 13.516], [0.444, 3.66, 5.692], [4.423, 2.023, 8.119], [1.805, 4.212, 6.424], [0.62, 0.262, 8.5], [6.552, 5.293, 9.678], [3.784, 10.035, 7.822], [9.432, 7.019, 6.201], [6.34, 7.835, 6.669], [5.38, 8.425, 13.515], [9.676, 5.077, 9.715], [6.011, 6.892, 9.62], [10.023, 2.879, 14.262], [8.34, 2.939, 5.094], [7.462, 1.465, 7.436], [9.649, 5.036, 16.611], [3.909, 0.707, 10.215], [5.941, 2.472, 12.833], [9.728, 4.764, 11.309], [8.819, 9.267, 16.256], [3.541, 6.37, 6.847], [8.438, 3.956, 7.178], [7.773, 10.45, 9.652], [2.795, 9.296, 5.524], [7.052, 3.931, 10.514], [5.598, 9.187, 6.105], [0.099, 8.477, 12.953], [0.24, 7.899, 5.658], [9.394, 7.608, 12.319], [7.841, 3.072, 21.887], [10.257, 1.368, 16.67], [10.309, 8.324, 18.61], [6.505, 8.18, 19.888], [7.84, 10.073, 21.888], [4.002, 1.318, 22.385], [1.285, 4.892, 20.094], [1.337, 6.567, 23.48], [7.885, 1.32, 23.845], [10.369, 6.569, 22.086], [10.368, 3.069, 22.088], [7.633, 3.015, 19.832], [2.632, 4.818, 23.856], [1.337, 3.067, 23.48], [8.99, 8.377, 20.194], [3.744, 6.354, 18.24], [8.864, 1.213, 20.176], [7.884, 4.82, 23.843], [6.592, 3.067, 23.474], [0.931, 6.636, 18.28], [9.254, 4.818, 22.372], [10.3, 1.488, 18.714], [10.331, 4.945, 18.64], [2.416, 10.189, 19.789], [0.191, 1.318, 23.9], [9.007, 4.854, 20.24], [3.746, 3.045, 18.329], [5.445, 1.317, 23.906], [8.523, 9.782, 17.916], [6.461, 1.592, 19.201], [1.338, 10.067, 23.48], [0.19, 4.819, 23.902], [2.591, 6.571, 21.899], [3.79, 4.809, 20.265], [7.584, 6.498, 19.798], [8.877, 3.107, 18.269], [2.415, 3.099, 19.83], [10.367, 10.067, 22.089], [3.1, 0.126, 17.832], [2.242, 1.748, 15.677], [5.115, 10.068, 22.093], [6.591, 6.566, 23.474], [2.632, 1.321, 23.857], [5.444, 8.316, 23.905], [1.572, 0.003, 16.329], [9.255, 1.318, 22.373], [8.04, 7.882, 16.098], [2.59, 3.072, 21.897], [7.842, 6.571, 21.887], [2.392, 6.607, 19.784], [2.698, 9.457, 15.159], [2.632, 8.32, 23.854], [4.004, 8.317, 22.383], [3.738, 1.26, 20.259], [5.078, 8.005, 18.323], [5.444, 4.817, 23.905], [7.884, 8.319, 23.842], [5.648, 3.353, 14.181], [7.366, 10.046, 19.601], [4.846, 1.269, 17.759], [0.19, 8.316, 23.902], [5.116, 3.067, 22.093], [1.26, 8.373, 20.037], [6.592, 10.066, 23.475], [9.255, 8.317, 22.372], [8.896, 6.622, 18.289], [6.462, 4.636, 19.772], [5.67, 9.98, 18.461], [5.116, 6.567, 22.091], [4.002, 4.817, 22.384], [2.59, 10.074, 21.898], [3.749, 8.388, 20.009], [0.892, 3.185, 18.338], [4.648, 9.474, 15.021], [0.564, 0.635, 13.7], [7.05, 9.774, 12.074], [9.431, 3.144, 16.166], [0.756, 10.187, 18.423], [8.428, 10.281, 15.074], [5.181, 0.669, 15.921], [6.397, 6.349, 17.984], [1.218, 1.409, 20.149], [7.975, 7.576, 13.14], [7.13, 5.115, 15.622], [1.559, 2.44, 14.002], [0.838, 9.993, 11.949], [2.164, 3.915, 11.78], [5.69, 3.404, 16.963], [4.926, 4.713, 18.409], [7.954, 6.247, 16.665], [4.967, 8.208, 16.439], [8.992, 1.128, 13.745], [4.798, 1.283, 12.71], [9.384, 0.356, 11.818], [7.686, 2.509, 15.569]]}, "structure_after_r2SCAN": {"cell_angstrom": [10.5, 10.5, 29.0], "elements": "O O O O O O Si O Si Si Si O O O O O Si Si Si O O O O O O Si Si Si O O O Si O O O O Si O O O O Si O O O O Si Si O O Si Si O O Si O O O O O Si Si Si Si O O O Si O O O Si O O Hf O O Hf O Hf O O O Hf O Hf O O O O Hf O Hf Hf Hf Hf O O O O O O Hf O O O Hf O Hf O O O O Hf O O Hf Hf O O O Hf O O Hf O Hf O O O Hf Hf O O O Hf Hf O O O O Hf O O O Sn O O Sn O O O O O O O Sn Sn Al O Sn Al O Sn O O O", "tags": "10111001101101000101001001100010000101111001000010001111001111100101010121112212222122111221211121121122211112112222121221122112211122122111222111111111111111111111111", "positions_angstrom": [[7.716, 2.645, 9.678], [5.072, 6.774, 6.392], [4.374, 7.008, 9.771], [8.186, 4.321, 11.578], [10.02, 6.088, 12.091], [7.881, 7.636, 6.055], [1.552, 8.604, 6.397], [6.468, 7.483, 11.008], [3.148, 5.9, 9.569], [4.148, 9.952, 6.23], [8.327, 9.83, 11.012], [3.17, 4.739, 10.667], [2.979, 3.093, 6.299], [10.453, 8.915, 16.289], [3.766, 5.393, 8.122], [9.77, 1.144, 8.487], [4.413, 2.364, 6.531], [6.667, 8.197, 12.443], [8.202, 1.289, 8.89], [5.821, 3.336, 11.391], [1.189, 4.68, 7.881], [5.832, 3.13, 6.223], [2.808, 10.032, 12.259], [2.469, 7.542, 7.262], [9.342, 5.638, 5.334], [6.548, 3.564, 15.406], [3.54, 0.872, 11.737], [9.357, 4.074, 5.78], [6.7, 7.83, 8.246], [0.802, 9.751, 7.261], [1.545, 6.411, 9.559], [0.252, 5.694, 8.742], [4.373, 0.968, 5.682], [9.897, 6.681, 7.742], [2.63, 5.498, 5.799], [9.066, 8.384, 10.878], [3.447, 0.871, 8.684], [7.418, 1.798, 12.778], [0.77, 9.958, 9.932], [2.424, 2.069, 11.922], [0.412, 3.693, 11.505], [7.42, 2.819, 6.503], [1.883, 1.278, 8.501], [2.265, 4.137, 13.478], [0.444, 3.66, 5.692], [4.423, 2.023, 8.119], [1.805, 4.212, 6.424], [0.62, 0.262, 8.5], [6.54, 5.27, 9.627], [3.784, 10.035, 7.822], [9.432, 7.019, 6.201], [6.34, 7.835, 6.669], [5.395, 8.344, 13.409], [9.669, 5.063, 9.697], [6.017, 6.872, 9.579], [10.016, 2.839, 14.126], [8.34, 2.939, 5.094], [7.462, 1.465, 7.436], [9.722, 4.968, 16.45], [3.925, 0.686, 10.204], [5.952, 2.426, 12.738], [9.72, 4.725, 11.28], [8.844, 9.191, 16.104], [3.541, 6.37, 6.847], [8.438, 3.956, 7.178], [7.784, 10.435, 9.638], [2.795, 9.296, 5.524], [7.046, 3.928, 10.474], [5.598, 9.187, 6.105], [0.125, 8.435, 12.921], [0.24, 7.899, 5.658], [9.431, 7.556, 12.278], [7.919, 2.994, 21.707], [10.289, 1.314, 16.506], [10.372, 8.252, 18.431], [6.588, 8.098, 19.713], [7.918, 9.995, 21.707], [4.08, 1.241, 22.204], [1.36, 4.821, 19.924], [1.415, 6.49, 23.299], [7.963, 1.243, 23.664], [10.447, 6.492, 21.905], [10.446, 2.991, 21.907], [7.69, 2.943, 19.661], [2.71, 4.74, 23.675], [1.415, 2.99, 23.3], [9.072, 8.295, 20.022], [3.813, 6.282, 18.071], [8.932, 1.15, 20.009], [7.962, 4.742, 23.662], [6.67, 2.989, 23.294], [1.0, 6.565, 18.11], [9.332, 4.741, 22.191], [10.36, 1.411, 18.548], [10.411, 4.876, 18.47], [2.474, 10.116, 19.605], [0.269, 1.24, 23.72], [9.083, 4.779, 20.065], [3.805, 2.984, 18.163], [5.523, 1.239, 23.725], [8.563, 9.707, 17.757], [6.533, 1.519, 19.035], [1.416, 9.989, 23.3], [0.268, 4.741, 23.721], [2.669, 6.494, 21.718], [3.864, 4.738, 20.086], [7.658, 6.418, 19.626], [8.939, 3.046, 18.105], [2.472, 3.02, 19.653], [10.445, 9.99, 21.908], [3.142, 0.063, 17.667], [2.313, 1.685, 15.548], [5.193, 9.99, 21.912], [6.669, 6.489, 23.293], [2.71, 1.243, 23.676], [5.522, 8.239, 23.725], [1.596, -0.057, 16.142], [9.333, 1.24, 22.192], [8.084, 7.798, 15.968], [2.668, 2.995, 21.716], [7.92, 6.494, 21.706], [2.459, 6.543, 19.603], [2.732, 9.352, 15.043], [2.71, 8.242, 23.673], [4.082, 8.24, 22.202], [3.812, 1.186, 20.072], [5.154, 7.932, 18.162], [5.522, 4.74, 23.724], [7.962, 8.242, 23.661], [5.658, 3.307, 14.086], [7.421, 9.98, 19.44], [4.894, 1.189, 17.621], [0.268, 8.239, 23.722], [5.193, 2.99, 21.912], [1.325, 8.306, 19.851], [6.67, 9.989, 23.294], [9.333, 8.24, 22.191], [8.966, 6.546, 18.119], [6.521, 4.561, 19.62], [5.711, 9.91, 18.342], [5.194, 6.489, 21.91], [4.08, 4.74, 22.203], [2.668, 9.996, 21.717], [3.817, 8.303, 19.843], [0.957, 3.109, 18.177], [4.67, 9.416, 14.877], [0.578, 0.566, 13.687], [7.111, 9.72, 12.061], [9.44, 3.088, 16.024], [0.804, 10.118, 18.252], [8.425, 10.199, 14.932], [5.226, 0.592, 15.786], [6.462, 6.254, 17.828], [1.282, 1.329, 19.98], [8.01, 7.504, 13.089], [7.232, 5.007, 15.482], [1.556, 2.403, 13.916], [0.862, 9.945, 11.919], [2.143, 3.911, 11.74], [5.768, 3.342, 16.846], [4.99, 4.646, 18.251], [8.042, 6.158, 16.502], [5.047, 8.164, 16.292], [8.986, 1.084, 13.653], [4.819, 1.232, 12.67], [9.42, 0.328, 11.762], [7.709, 2.397, 15.451]]}, "run_times": ["melt and quench of 2 cells with the learned potential PET-MAD, 64 runs (167 atoms): 3,048 to 6,376 s each on 4 vCPUs (AMD EPYC, Intel Xeon).", "r²SCAN relaxation, 128 runs (167 atoms): 121 to 1,069 s each on 16 vCPUs (AMD EPYC, Intel Xeon).", "HSE06 single point, 2 runs (167 atoms): 649 to 962 s each on 16 vCPUs (Intel Xeon)."]}